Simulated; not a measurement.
{"formula": "Mg2GaSn3", "space_group": "P4/mmm", "property": "Mössbauer parameters", "of": {"nucleus": "119Sn"}, "method": {"name": "r²SCAN", "program": "dft", "known_error": "In our tests its isomer shifts missed 27 measured ones by 0.12 mm/s on average, and its splittings were typically a quarter off, and too large for tin(II)."}, "notes": ["The parameters are for atoms at rest. Velocities are for the γ ray of 23.87 keV. The splitting has the sign of eQVzz, for the excited level's tabulated quadrupole moment Q of −132 mb (Stone, IAEA, INDC(NDS)-0833, 2021). A site's number counts its element's sites in the structure's order.", "The isomer shift is against CaSnO₃ or SnO₂, from the density at the nucleus by a straight line that is fitted to the measured shifts of 27 sites. How well it ranks similar crystals hasn't been tested.", "Spin–orbit coupling is left out, which can move the gradients at and beside Sn. In our tests it moved some heavy elements' by next to nothing, and Bi's in Bi₂Se₃ by over half.", "The remaining notes are on the crystal's structure and ground state.", "r²SCAN puts grey tin, the reference for Sn, about 0.1 eV per atom too far below white tin, the metal (against the real difference in Mehl et al., arXiv:2010.07168). So a metal's formation energy can be about 0.1 eV too high for each Sn atom, as our fit to measured intermetallics also finds, with a wide scatter. That changes its energy above the hull only where elemental Sn is a competing phase."], "structure": {"cell": {"a": 3.822, "c": 9.612}, "sites": [["Mg", "2g", 0, 0, 0.3252], ["Ga", "1a", 0, 0, 0], ["Sn", "1d", 0.5, 0.5, 0.5], ["Sn", "2h", 0.5, 0.5, 0.1599]], "relaxed_in": "r²SCAN", "starting_structure": "a calculated one from the Alexandria database"}, "values": {"sites": {"Sn1": {"isomer_shift_mm_per_s": 2.59, "quadrupole_splitting_mm_per_s": -0.25, "Vzz_1e21_V_per_m2": 2.99, "asymmetry": 0, "Vzz_axis": "along c (towards a neighbouring Sn)"}, "Sn2": {"isomer_shift_mm_per_s": 2.6, "quadrupole_splitting_mm_per_s": -0.26, "Vzz_1e21_V_per_m2": 3.12, "asymmetry": 0, "Vzz_axis": "along c (towards a neighbouring Sn)"}}, "mean_isomer_shift_mm_per_s": 2.59}, "ground_state": {"method": "r²SCAN", "program": "dft", "energy_above_hull_meV_per_atom": 178, "magnetic_order": "none"}, "notes_on_the_results": {"notes": ["At Sn1, a coarser mesh of k-points changes the quadrupole splitting by 0.02 mm/s.", "By Löwdin's projections, Sn1's valence shell holds 1.80 s and 3.25 p electrons, of which the p orbital along the axis of Vzz holds 0.98 electrons, and the two across it 1.14 each on average; Sn2's valence shell holds 1.62 s and 2.77 p electrons, of which the p orbital along the axis of Vzz holds 0.88 electrons, and the two across it 0.95 each on average. These counts move charge from anions to cations, so they compare only between sites with like neighbours, and to about 0.03 electron. In our tests an imbalance of under 0.2 electron followed the gradient poorly. In a few test crystals an s electron was worth about +3.6 mm/s of shift, and a p electron −0.4."]}, "run_times": {"this_property": ["r²SCAN single point with electric field gradients (6 atoms, 2,700 k-points): 7 s on 16 vCPUs (AMD EPYC).", "r²SCAN single point with electric field gradients (6 atoms, 1,296 k-points): 22 s on 4 vCPUs (Intel Xeon).", "r²SCAN single point (6 atoms, 648 k-points): 25 s on 4 vCPUs (Intel Xeon).", "Together these used 5.0 vCPU-minutes."]}}